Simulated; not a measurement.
{"formula": "BS", "space_group": "R3m", "property": "spin–orbit splittings at the band edges", "method": {"name": "r²SCAN with spin–orbit coupling", "program": "dft", "known_error": "In our tests on 11 semiconductors with no atom heavier than tellurium, r²SCAN's split-off energies were typically 5% under the measured ones (in Carrier and Wei, arXiv:cond-mat/0403409), while its gaps are usually too narrow, and its spin splittings have had only one test against measurement (Sakano et al., arXiv:1205.3005)."}, "notes": ["The bands, and so the gap, were made self-consistent with spin–orbit coupling, with no atom moved.", "Coordinates of k are in the reciprocal axes of the conventional cell.", "The remaining notes are on the crystal's structure and ground state.", "The gap in r²SCAN+rVV10 is typically 20 to 30% too narrow, by our tests."], "values": {"r²SCAN_gap_without_the_coupling_eV": 2.26, "r²SCAN_gap_with_the_coupling_eV": 2.26, "valence_top_at": "zone-boundary point k = (0, 0, 1.5)", "conduction_bottom_at": "near k = (0, 0.39, 0.05)", "valence_spin_splitting_meV": 0, "valence_spin_splitting_coefficient_α_eV_Å": "under 0.05", "conduction_spin_splitting_meV": 0}, "measured": ["Measured on BS (rhombohedral layered r-BS, R-3m): band gap 3.1 eV (powder, 300 K, UV-visible absorption spectroscopy)."], "structure": {"cell": {"a": 3.035, "c": 20.69}, "sites": [["B", "3a", 0, 0, 0], ["B", "3a", 0, 0, 0.0833], ["S", "3a", 0, 0, 0.2925], ["S", "3a", 0, 0, 0.4575]], "relaxed_in": "r²SCAN+rVV10", "starting_structure": "a calculated one from the Alexandria database"}, "ground_state": {"method": "r²SCAN+rVV10", "program": "dft", "energy_above_hull_meV_per_atom": 10, "magnetic_order": "none"}, "notes_on_the_results": {"notes": ["Without the coupling, neither edge is a threefold level that lies clear of the other bands, so no split-off energy is given.", "Spins at the valence edge: the band's two branches lie within 1 meV of each other. Near the zone-boundary point k = (0, 0, 1.5) they have no splitting that is linear in k, or one with a coefficient under 0.05 eV Å.", "Spins at the conduction edge: the band's two branches lie within 1 meV of each other. The edge is a valley away from the k-points at which time reversal makes them meet, so it has no linear coefficient.", "The remaining notes are on the crystal's structure and ground state.", "The crystal's relaxation began in space group Cm with 4 atoms in the primitive cell, and ended within 0.03 Å of the higher symmetry of space group R3m.", "The crystal lies 10 meV per atom above another structure of this formula, one from our own calculations in space group C2/m."]}, "run_times": {"this_property": ["r²SCAN single point, 2 runs (4 atoms): 6 s (192 k-points) and 11 s (720 k-points) on 4 vCPUs (AMD EPYC).", "r²SCAN single point with band energies, 2 runs (4 atoms, 192 k-points): 6 s (bands at 87 k-points) and 11 s (bands at 289 k-points) on 4 vCPUs (AMD EPYC).", "r²SCAN+SOC single point with band energies (4 atoms, 192 k-points, with a search for the band edges over many further k-points): 31 s on 4 vCPUs (Intel Xeon).", "Together these used 4.3 vCPU-minutes."]}}